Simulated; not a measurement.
{"formula": "Sc3RuGaAl2Ge2", "space_group": "Amm2", "property": "plasma frequency and Fermi velocity", "method": {"name": "r²SCAN", "program": "The DFT code and BoltzTraP2 26.3.1", "known_error": "In our tests on 28 metals, its plasma frequencies missed the measured ones by 13% in the median and were mostly too high, most of all in the magnets Fe and FeSn, at 1.7 and 2.6 times the measured."}, "notes": ["BoltzTraP2 interpolated the bands from 230 irreducible k-points. The sums over the Fermi surface are at 300 K, without spin–orbit coupling. The plasma frequency is Drude's, unscreened. All electrons are taken to have one mean free path λ, which isn't calculated. Correlations that make electrons heavier are left out."], "values": {"plasma_frequency_eV": 2.01, "rms_fermi_velocity_1e5_m_per_s": 3.42, "resistivity_times_mean_free_path_1e-16_ohm_m2": 42.7, "lowest_plasma_frequency_eV": 1.71, "highest_plasma_frequency_eV": 2.45, "resistivity_times_mean_free_path_along_best_axis_1e-16_ohm_m2": 29.2, "resistivity_times_mean_free_path_along_worst_axis_1e-16_ohm_m2": 58.4}, "structure": {"cell": {"a": 4.084, "b": 11.486, "c": 6.668}, "sites": [["Sc", "2a", 0, 0, 0], ["Sc", "4d", 0, 0.2089, 0.3713], ["Ru", "2a", 0, 0, 0.5858], ["Ga", "2b", 0.5, 0, 0.344], ["Al", "4e", 0.5, 0.1161, 0.6994], ["Ge", "4e", 0.5, 0.1681, 0.0801]], "relaxed_in": "r²SCAN", "starting_structure": "a calculated one from the Open Quantum Materials Database"}, "ground_state": {"method": "r²SCAN", "program": "dft", "energy_above_hull_meV_per_atom": 14, "magnetic_order": "none"}, "notes_on_the_results": {"notes": ["The plasma frequency is 2.45 eV along a, 1.78 along b and 1.71 along c, with a root mean square of 2.01. On their own k-mesh, these sums have 0.23 states per eV and atom at the Fermi level.", "The resistivity times λ is 29.2 × 10⁻¹⁶ Ω m² along a, 52.6 along b and 58.4 along c, with a harmonic mean of 42.7."]}, "run_times": {"this_property": ["r²SCAN single point with band energies (9 atoms, 288 k-points, bands at 92 k-points): 25 s on 4 vCPUs (AMD EPYC).", "r²SCAN single point with band energies, 2 runs (9 atoms, 288 k-points): 11 s (bands at 230 k-points) and 21 s (bands at 320 k-points) on 16 vCPUs (AMD EPYC).", "BoltzTraP2, band interpolation and Boltzmann transport, 2 runs (9 atoms): 3 s (5 bands, 92 irreducible k-points) and 3 s (6 bands, 230 irreducible k-points) on 4 vCPUs (Intel Xeon).", "Together these used 11 vCPU-minutes."]}}